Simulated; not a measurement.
{"formula": "CaPb", "space_group": "P4/mmm", "property": "electric field gradients and quadrupole couplings", "method": {"name": "r²SCAN", "program": "dft", "known_error": "In our tests on 74 crystals, 83 quadrupole couplings of various elements lay typically 10% from the measured ones, and within 25% four times in five, though small ones can be far off."}, "notes": ["The gradients are for atoms at rest. Vzz is the tensor's principal value of largest size. A coupling is the size of eQVzz/h, for the isotope's tabulated quadrupole moment Q (Stone, IAEA, INDC(NDS)-0833, 2021).", "Spin–orbit coupling is left out, which can move the gradients at and beside Pb. In our tests it moved some heavy elements' by next to nothing, and Bi's in Bi₂Se₃ by over half.", "We haven't compared a gradient at Pb with measurement, so the known error doesn't cover it."], "caution": "Some of these results are doubtful; see the notes after them.", "values": {"sites": {"Ca": {"Vzz_1e21_V_per_m2": -0.91, "asymmetry": 0.0, "Vzz_axis": "along c", "isotope": "43Ca", "quadrupole_coupling_size_MHz": 0.895, "highest_NQR_line_MHz": 0.192}, "Pb": {"Vzz_1e21_V_per_m2": -52.8, "asymmetry": 0.0}}}, "structure": {"cell": {"a": 3.578, "c": 4.596}, "sites": [["Ca", "1a", 0, 0, 0], ["Pb", "1d", 0.5, 0.5, 0.5]], "relaxed_in": "r²SCAN", "starting_structure": "a calculated one from the Materials Project"}, "ground_state": {"method": "r²SCAN", "program": "dft", "energy_above_hull_meV_per_atom": 0, "magnetic_order": "none"}, "notes_on_the_results": {"notes": ["At Pb, a coarser mesh of k-points may change the gradient by up to a quarter, or by 0.04 × 10²¹ V/m² where it is small."]}, "run_times": {"this_property": ["r²SCAN single point with electric field gradients, 2 runs (2 atoms): 12 s (6,656 k-points) and 24 s (16,456 k-points) on 4 vCPUs (AMD EPYC)."]}}